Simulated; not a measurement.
{"material": "amorphous SiO₂/largely crystalline HfO₂ with an oxide layer of 75% Pm and 25% Eu", "family": "dipole layers between amorphous silica and largely crystalline hafnia", "design": {"dopant": "Eu", "codopant": "Pm", "share": 75}, "added_cations_1e14_per_cm2": {"Eu": 1.81, "Pm": 5.44}, "method": "Learned potentials made this structure. NEP89 quenched the two films, and PET-MAD relaxed them, and then, with every mass set to 25 u, melted the middle of the stack at 5000 K, held it at 3200 K for 4.5 ps, cooled it to 1400 K in 9 ps and then to 100 K, and relaxed it. r²SCAN in VASP at 420 eV (PAW, Γ point, dipole correction) then relaxed it for up to 12 steps, towards 0.12 eV/Å. Atoms tagged 0 stayed where the potentials put them, and those tagged 2 moved as one body. A threshold shift is the vacuum step of a blank, which is the same stack with a layer of HfO₂, less this stack's. The learned potential is poor for open 4f shells, so it melted Y in place of Eu, and only the DFT relaxation tells the two apart. There Eu is trivalent, with its 4f electrons held in the core, so their levels are left out of the gap. The learned potential is poor for open 4f shells, so it melted La in place of Pm, and only the DFT relaxation tells the two apart. There Pm is trivalent, with its 4f electrons held in the core, so their levels are left out of the gap. Our DFT code has no PAW file of Eu, Gd or Yb with 4f in the core, so VASP calculated these cells. The undoped ones are our DFT code's.", "check_against_measurements": "This method missed its check: for six elements, differences between mean shifts were 0.32 V off, where 0.25 was allowed and predicting no change gives 0.44. That supports a large change's direction, and not its size. The other quantities are unchecked. No measured shift was compared for Eu. No measured shift was compared for Pm.", "limits": "There is no silicon channel, gate metal or fixed charge, and the layer was put at the interface by hand. The potentials have no explicit long-range electrostatics. PET-MAD's energies favour large dipoles more than r²SCAN's do, so it probably exaggerates differences between layers. The slab's free faces can set its gap. The melt's height is fixed by an assumed volume for each oxide, which the added thickness mostly repeats.", "note": "This is one small glass. Its step scatters from glass to glass by 0.6 to 1.2 V, depending on the layer, so only the mean of many is a prediction. A state's shares are of its weight inside VASP's PAW spheres, and another division would give other shares.", "caution": "Some of these results are doubtful; see the notes after them.", "zero_of_the_shifts": "The blank only adds HfO₂ to HfO₂, which should shift nothing, yet its vacuum step lies 0.26 ± 0.05 V from that of the stack with no layer, for an unknown cause. So the zero of these shifts is unsure by about that much, and those from the blank were mostly more negative than the measured ones.", "threshold_shift_of_all_cells_V": {"mean": -0.5, "standard_error": 0.063, "cells": 128, "mean_from_the_stack_with_no_layer": -0.236}, "r2SCAN": {"vacuum_step_hafnia_less_silica_eV": -1.402, "slab_gap_eV": 3.962, "highest_filled_state_shares": {"Si": 0.0, "O": 0.89, "Hf": 0.02, "Pm": 0.08, "Eu": 0.02}, "lowest_empty_state_shares": {"Si": 0.0, "O": 0.15, "Hf": 0.85, "Pm": 0.0, "Eu": 0.0}, "threshold_shift_V": -0.203, "largest_force_left_eV_per_angstrom": 0.104, "dopants": {"Eu": {"effective_coordination_number": 5.58, "oxygen_bond_angstrom": 2.325, "share_of_its_oxygens_on_Si": 0.17, "share_of_its_oxygens_on_Hf": 0.75}, "Pm": {"effective_coordination_number": 5.37, "oxygen_bond_angstrom": 2.362, "share_of_its_oxygens_on_Si": 0.48, "share_of_its_oxygens_on_Hf": 0.4}}, "Si_O_Si_bridges": 44, "oxygens_on_one_Si": 8, "O_O_bonds": 0}, "structure_from_the_learned_potentials": {"cell_angstrom": [10.5, 10.5, 30.0], "elements": "Si Si O O Si O O Si O Si Si Si O O O O Si Si O O O O Si O O O O O Si O Si O O O O O Si O Si O Si O O O O O O O O O Si O Si Si Si Si O Si O O O O O Si Si O O O O O O Si O Hf O Hf O O O O O O O O O Hf O Hf Hf O O O O O O Hf Hf O Hf Hf O O O O O O Hf Hf O Hf Hf Hf O O Hf O Hf O O Hf O Hf O O Hf Hf O Hf O O O O O O Hf O O O O Hf O Hf O O Pm Pm O O O O O Pm Eu O Pm O O O Pm Eu O O O Pm", "tags": "01100001000110100010110101011010010101101011100000010111000111101101010122212111112121121221121211112112222111212221222222221211222111221122111111111111111111111111", "positions_angstrom": [[4.136, 7.156, 6.643], [7.544, 9.569, 12.99], [7.426, 2.579, 11.258], [8.192, 3.64, 8.962], [0.783, 10.255, 6.295], [3.46, 0.611, 9.328], [5.888, 6.121, 8.862], [2.727, 6.63, 11.116], [10.328, 5.417, 8.24], [1.398, 2.364, 6.789], [1.23, 7.497, 6.214], [9.478, 6.718, 14.115], [7.854, 8.938, 11.494], [1.045, 3.868, 6.365], [2.605, 2.693, 10.455], [9.166, 0.664, 9.16], [3.33, 0.616, 7.72], [4.938, 7.411, 9.259], [2.539, 7.146, 12.597], [4.761, 0.127, 7.181], [5.879, 2.636, 13.766], [8.538, 6.99, 15.401], [5.347, 4.935, 7.84], [3.045, 0.596, 12.118], [4.253, 4.158, 8.749], [6.517, 8.799, 13.957], [7.31, 9.97, 7.396], [1.427, 6.713, 10.144], [9.182, 7.985, 11.348], [4.71, 5.647, 6.524], [8.631, 3.372, 10.526], [0.608, 2.029, 8.17], [0.932, 1.259, 5.66], [1.094, 0.538, 10.339], [3.703, 7.352, 8.202], [3.087, 5.041, 11.079], [5.804, 9.42, 7.465], [4.934, 3.348, 11.3], [9.656, 3.865, 13.141], [8.168, 1.87, 7.015], [0.02, 1.429, 9.544], [9.794, 10.191, 6.892], [8.991, 9.592, 13.834], [7.143, 0.614, 12.861], [1.045, 10.334, 13.81], [0.265, 6.257, 5.771], [1.03, 7.616, 7.844], [5.348, 8.243, 6.397], [2.071, 10.156, 7.314], [5.714, 8.797, 8.968], [7.937, 3.423, 7.388], [10.048, 2.596, 10.505], [8.584, 0.428, 7.639], [2.596, 1.075, 10.616], [3.824, 3.802, 10.28], [0.028, 9.151, 13.428], [6.418, 3.913, 7.211], [10.377, 4.962, 6.678], [2.784, 7.264, 5.787], [4.182, 7.358, 10.681], [10.482, 8.859, 11.829], [9.11, 4.449, 11.681], [8.406, 2.877, 13.687], [0.256, 6.779, 9.009], [7.12, 2.231, 12.819], [8.918, 6.952, 12.59], [2.973, 2.084, 7.09], [9.47, 7.395, 9.849], [0.846, 8.879, 5.444], [9.742, 5.13, 14.18], [8.918, 4.305, 6.433], [2.622, 0.359, 13.727], [3.547, 0.334, 24.492], [10.167, 7.331, 23.028], [6.033, 2.082, 22.728], [8.514, 5.562, 20.473], [6.031, 5.581, 22.735], [9.379, 3.802, 17.062], [7.178, 2.059, 18.739], [7.391, 3.736, 20.65], [7.4, 7.398, 20.605], [2.171, 0.458, 20.205], [0.782, 9.08, 22.736], [1.615, 3.642, 17.013], [0.78, 5.582, 22.741], [0.644, 7.351, 19.318], [1.492, 0.433, 17.13], [2.254, 2.082, 24.12], [5.915, 0.363, 19.124], [8.796, 3.83, 24.497], [8.757, 2.087, 22.532], [4.53, 5.564, 18.916], [7.406, 0.402, 20.612], [3.51, 2.089, 22.536], [8.657, 0.759, 16.188], [10.167, 3.831, 23.025], [3.321, 2.123, 20.462], [1.938, 8.866, 18.77], [0.37, 4.026, 18.502], [8.654, 2.085, 20.346], [6.032, 9.08, 22.733], [9.923, 0.28, 20.842], [9.896, 3.941, 20.719], [3.508, 9.079, 22.539], [3.545, 3.831, 24.494], [8.754, 5.58, 22.54], [2.253, 5.58, 24.125], [3.283, 9.021, 20.421], [4.621, 7.369, 20.833], [8.494, 9.155, 20.423], [2.253, 9.08, 24.123], [0.642, 0.161, 18.908], [8.796, 0.334, 24.487], [8.794, 7.331, 24.498], [7.502, 9.08, 24.121], [9.905, 7.318, 20.918], [10.17, 0.332, 23.02], [6.355, 3.83, 24.546], [3.504, 5.58, 22.538], [7.504, 2.082, 24.117], [3.544, 7.33, 24.493], [4.92, 0.332, 23.022], [6.357, 0.333, 24.546], [1.104, 3.83, 24.552], [3.156, 5.509, 20.39], [7.502, 5.58, 24.123], [9.682, 5.877, 18.722], [5.947, 3.775, 19.181], [1.107, 0.332, 24.546], [1.104, 7.333, 24.556], [6.354, 7.332, 24.549], [2.671, 1.75, 14.522], [4.652, 0.274, 20.86], [4.594, 2.107, 18.926], [4.916, 3.831, 23.021], [8.756, 9.077, 22.538], [4.608, 3.862, 20.893], [2.09, 7.286, 20.757], [0.782, 2.083, 22.733], [4.917, 7.329, 23.022], [7.135, 9.174, 18.817], [5.969, 7.378, 19.114], [4.559, 9.089, 18.846], [2.131, 3.674, 20.059], [3.463, 5.285, 16.777], [6.861, 2.075, 16.105], [6.113, 4.064, 17.103], [5.658, 0.194, 17.005], [0.25, 7.763, 14.261], [9.856, 9.018, 18.832], [1.774, 5.776, 18.704], [0.314, 2.065, 15.683], [7.932, 5.479, 16.963], [10.238, 2.018, 18.913], [7.618, 9.107, 16.281], [0.497, 3.061, 13.43], [3.448, 7.566, 16.231], [4.094, 5.266, 14.602], [4.275, 7.566, 14.027], [3.38, 9.616, 16.871], [6.424, 7.236, 17.156], [3.504, 9.778, 14.526], [7.08, 5.542, 19.019], [3.693, 3.493, 13.266]]}, "structure_after_r2SCAN": {"cell_angstrom": [10.5, 10.5, 30.0], "elements": "Si Si O O Si O O Si O Si Si Si O O O O Si Si O O O O Si O O O O O Si O Si O O O O O Si O Si O Si O O O O O O O O O Si O Si Si Si Si O Si O O O O O Si Si O O O O O O Si O Hf O Hf O O O O O O O O O Hf O Hf Hf O O O O O O Hf Hf O Hf Hf O O O O O O Hf Hf O Hf Hf Hf O O Hf O Hf O O Hf O Hf O O Hf Hf O Hf O O O O O O Hf O O O O Hf O Hf O O Pm Pm O O O O O Pm Eu O Pm O O O Pm Eu O O O Pm", "tags": "01100001000110100010110101011010010101101011100000010111000111101101010122212111112121121221121211112112222111212221222222221211222111221122111111111111111111111111", "positions_angstrom": [[4.136, 7.156, 6.643], [7.506, 9.709, 12.779], [7.37, 2.815, 11.226], [8.192, 3.64, 8.962], [0.783, 10.255, 6.295], [3.46, 0.611, 9.328], [5.888, 6.121, 8.862], [2.721, 6.62, 11.122], [10.328, 5.417, 8.24], [1.398, 2.364, 6.789], [1.23, 7.497, 6.214], [9.511, 6.941, 13.898], [7.814, 9.087, 11.283], [1.045, 3.868, 6.365], [2.471, 2.776, 10.25], [9.166, 0.664, 9.16], [3.33, 0.616, 7.72], [4.938, 7.411, 9.259], [2.525, 7.228, 12.558], [4.761, 0.127, 7.181], [5.93, 2.765, 13.774], [8.624, 7.343, 15.17], [5.347, 4.935, 7.84], [3.081, 0.775, 11.998], [4.253, 4.158, 8.749], [6.488, 8.911, 13.732], [7.31, 9.97, 7.396], [1.408, 6.639, 10.152], [9.152, 8.149, 11.161], [4.71, 5.647, 6.524], [8.653, 3.469, 10.506], [0.608, 2.029, 8.17], [0.932, 1.259, 5.66], [1.08, 0.574, 10.322], [3.703, 7.352, 8.202], [3.158, 5.039, 11.141], [5.804, 9.42, 7.465], [4.811, 3.152, 11.248], [9.668, 4.031, 13.081], [8.168, 1.87, 7.015], [-0.002, 1.456, 9.544], [9.794, 10.191, 6.892], [8.966, 9.732, 13.603], [7.124, 0.761, 12.707], [1.016, 10.548, 13.59], [0.265, 6.257, 5.771], [1.03, 7.616, 7.844], [5.348, 8.243, 6.397], [2.071, 10.156, 7.314], [5.714, 8.797, 8.968], [7.937, 3.423, 7.388], [10.01, 2.6, 10.531], [8.584, 0.428, 7.639], [2.563, 1.178, 10.526], [3.765, 3.786, 10.25], [0.019, 9.348, 13.199], [6.418, 3.913, 7.211], [10.377, 4.962, 6.678], [2.784, 7.264, 5.787], [4.182, 7.346, 10.676], [10.452, 9.034, 11.606], [9.172, 4.584, 11.599], [8.432, 3.003, 13.604], [0.256, 6.779, 9.009], [7.109, 2.371, 12.752], [8.914, 7.101, 12.391], [2.973, 2.084, 7.09], [9.452, 7.472, 9.716], [0.846, 8.879, 5.444], [9.639, 5.337, 14.09], [8.918, 4.305, 6.433], [2.622, 0.485, 13.543], [3.648, 0.495, 23.991], [10.268, 7.493, 22.527], [6.134, 2.244, 22.227], [8.608, 5.729, 19.997], [6.132, 5.742, 22.234], [9.437, 3.838, 16.696], [7.299, 2.223, 18.314], [7.514, 3.901, 20.168], [7.511, 7.56, 20.142], [2.292, 0.62, 19.743], [0.883, 9.241, 22.235], [1.702, 3.826, 16.609], [0.881, 5.744, 22.24], [0.75, 7.507, 18.863], [1.566, 0.595, 16.745], [2.355, 2.244, 23.619], [6.046, 0.528, 18.694], [8.897, 3.992, 23.996], [8.858, 2.248, 22.032], [4.609, 5.712, 18.448], [7.531, 0.56, 20.151], [3.611, 2.25, 22.035], [8.906, 0.83, 15.948], [10.268, 3.993, 22.524], [3.431, 2.278, 19.98], [2.034, 9.034, 18.355], [0.465, 4.178, 18.089], [8.762, 2.252, 19.877], [6.133, 9.242, 22.232], [10.03, 0.423, 20.371], [10.004, 4.108, 20.256], [3.609, 9.241, 22.038], [3.646, 3.993, 23.994], [8.855, 5.742, 22.039], [2.354, 5.742, 23.624], [3.385, 9.184, 19.962], [4.711, 7.518, 20.352], [8.602, 9.3, 19.948], [2.354, 9.242, 23.622], [0.725, 0.299, 18.498], [8.897, 0.496, 23.986], [8.895, 7.493, 23.997], [7.603, 9.241, 23.62], [10.009, 7.469, 20.441], [10.271, 0.493, 22.519], [6.456, 3.992, 24.045], [3.606, 5.742, 22.037], [7.605, 2.244, 23.616], [3.646, 7.492, 23.992], [5.021, 0.494, 22.521], [6.458, 0.495, 24.045], [1.206, 3.991, 24.051], [3.251, 5.669, 19.923], [7.603, 5.742, 23.622], [9.782, 6.02, 18.264], [6.044, 3.943, 18.723], [1.208, 0.494, 24.045], [1.205, 7.495, 24.055], [6.455, 7.494, 24.048], [2.724, 1.848, 14.38], [4.763, 0.448, 20.399], [4.716, 2.249, 18.467], [5.017, 3.993, 22.52], [8.857, 9.239, 22.037], [4.707, 4.022, 20.414], [2.193, 7.447, 20.295], [0.883, 2.245, 22.232], [5.018, 7.491, 22.521], [7.247, 9.33, 18.376], [6.063, 7.542, 18.659], [4.689, 9.28, 18.426], [2.243, 3.827, 19.595], [3.474, 5.473, 16.437], [7.193, 2.246, 15.9], [6.224, 4.193, 16.699], [5.903, 0.396, 16.589], [0.305, 7.95, 13.997], [9.963, 9.149, 18.386], [1.865, 5.928, 18.275], [0.413, 2.157, 15.455], [8.029, 5.635, 16.501], [10.384, 2.171, 18.506], [7.669, 9.326, 15.956], [0.53, 3.281, 13.378], [3.472, 7.673, 15.928], [4.198, 5.407, 14.329], [4.326, 7.652, 13.824], [3.468, 9.808, 16.497], [6.444, 7.426, 16.727], [3.498, 9.821, 14.204], [7.149, 5.718, 18.59], [3.827, 3.534, 13.236]]}, "notes_on_the_results": {"known_limit": "Where our DFT code holds a lanthanide's 4f shell in the core, it uses pslibrary's PAW files with an added f projector. That projector was set by agreement with VASP, so a repeat in VASP isn't wholly independent. "}, "run_times": ["melt and quench of 2 cells with the learned potential PET-MAD, 64 runs (164 atoms): 1,916 to 7,999 s each on 4 vCPUs (AMD EPYC, Intel Xeon).", "r²SCAN relaxation in VASP, 128 runs (164 atoms): 861 to 7,116 s each on 16 vCPUs (AMD EPYC, Intel Xeon).", "HSE06 single point in VASP, 4 runs (164 atoms): 1,146 to 2,007 s each on 16 vCPUs (AMD EPYC)."]}